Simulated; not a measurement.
{"formula": "Fr3KCl4", "space_group": "Cmmm", "property": "band gap", "method": {"name": "HSE06, without phonons or spin–orbit coupling, but for the values that name the coupling", "program": "dft"}, "notes": ["The change that spin–orbit coupling makes to the gap is from HSE06 made self-consistent with it.", "Coordinates of k are in the reciprocal axes of the conventional cell.", "The remaining notes are on the crystal's structure and ground state.", "Nearly all the compounds of Fr from which the hull is built are copies of like elements' compounds, so a missing competing phase is likelier than usual."], "structure": {"cell": {"a": 9.797, "b": 13.759, "c": 4.837}, "sites": [["Fr", "2a", 0, 0, 0], ["Fr", "4f", 0.25, 0.25, 0.5], ["K", "2b", 0.5, 0, 0], ["Cl", "4h", 0.2724, 0, 0.5], ["Cl", "4i", 0, 0.264, 0]], "relaxed_in": "r²SCAN+rVV10", "starting_structure": "a guess, made by putting other elements into another crystal's structure, with its cell estimated from like compounds, by learned potentials and a fit to DFT's volumes"}, "values": {"band_gap_eV": 5.46, "gap_type": "indirect", "valence_top_at": "zone-boundary point k = (0, 1, 0.5)", "conduction_bottom_at": "Γ", "least_direct_gap_eV": 5.57, "least_direct_gap_at": "Γ", "band_gap_with_spin_orbit_eV": 5.2, "least_direct_gap_with_spin_orbit_eV": 5.38}, "ground_state": {"method": "r²SCAN+rVV10", "program": "dft", "energy_above_hull_meV_per_atom": 60, "band_gap_eV": 4.67, "band_gap_with_spin_orbit_eV": 4.44, "magnetic_order": "none"}, "notes_on_the_results": {"on_the_method": {"known_error": "In our tests on ten ionic halides to which it gave 4 to 6 eV, HSE06 was 1.1 to 2.6 eV narrower than the measured band gap."}}, "run_times": {"this_property": ["HSE06 single point with band energies, 2 runs (8 atoms, bands at 1 k-point): 7 s (16 k-points) and 10 s (12 k-points) on 16 vCPUs.", "HSE06+SOC single point with band energies (8 atoms, 12 k-points, bands at 1 k-point): 4.8 min on 32 vCPUs (Intel Xeon).", "Together these used 2.6 vCPU-hours."]}}